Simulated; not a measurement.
{"formula": "LaZr3F15", "space_group": "R3m", "property": "effective masses", "method": {"name": "r²SCAN without spin–orbit coupling or phonons, as the bare bands' conductivity masses, averaged over each edge's carriers at 300 K", "program": "The DFT code and BoltzTraP2 26.3.1"}, "notes": ["A carrier's mass is the harmonic mean over directions.", "The distance to the next band is the least at one k-point, among the states within 0.1 eV of the edge.", "A density-of-states mass gives the effective density of states at 300 K, and can lie under the conductivity mass where a band isn't parabolic.", "Coordinates of k are in the reciprocal axes of the conventional cell.", "The remaining notes are on the crystal's structure and ground state.", "The gap of a halide in r²SCAN is typically 25 to 35% too narrow, by our tests."], "caution": "Some of these results are doubtful; see the notes after them.", "structure": {"cell": {"a": 12.407, "c": 6.213}, "sites": [["La", "3a", 0, 0, 0.0217], ["Zr", "9b", 0.1442, 0.8558, 0.5161], ["F", "9b", 0.0741, 0.9259, 0.3107], ["F", "9b", 0.0801, 0.9199, 0.755], ["F", "9b", 0.2189, 0.7811, 0.7028], ["F", "18c", 0.0802, 0.3746, 0.2954]], "relaxed_in": "r²SCAN", "starting_structure": "a calculated one from the Open Quantum Materials Database"}, "values": {"electron_mass_mₑ": 18, "electron_masses_by_direction_mₑ": {"in the ab plane": 18, "along c": 19}, "electron_density_of_states_mass_mₑ": 22, "effective_density_of_conduction_states_at_300_K_per_cm3": 2.6e+21, "conduction_bottom_at": "near k = (0.33, 0.33, 0.5)", "distance_to_the_next_conduction_band_eV": 0.0, "hole_mass_mₑ": 23, "hole_masses_by_direction_mₑ": {"in the ab plane": 21, "along c": 31}, "hole_density_of_states_mass_mₑ": 15, "effective_density_of_valence_states_at_300_K_per_cm3": 1.5e+21, "valence_top_at": "near k = (1, 0, 0.23)", "distance_to_the_next_valence_band_eV": 0.02}, "ground_state": {"method": "r²SCAN", "program": "dft", "energy_above_hull_meV_per_atom": 23, "magnetic_order": "none"}, "notes_on_the_results": {"on_the_method": {"known_error": "We have no test on bands as narrow as its electrons' and holes', whose masses depend strongly on the functional, and whose real carriers often hop as small polarons."}}, "run_times": {"this_property": ["r²SCAN single point with band energies, 4 runs (19 atoms, 54 k-points): from 17 s (bands at 98 k-points) to 31 s (bands at 320 k-points) on 16 vCPUs, summing to 1.7 min.", "r²SCAN single point with band energies (19 atoms, 54 k-points, bands at 1 k-point): 15 s on 4 vCPUs (AMD EPYC).", "BoltzTraP2, band interpolation and Boltzmann transport (19 atoms, 11 bands, 95 irreducible k-points): 5 s on 4 vCPUs (AMD EPYC).", "Together these used 28 vCPU-minutes."]}}